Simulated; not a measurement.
{"formula": "Y3Cu", "space_group": "Pnma", "property": "orbital make-up of the electronic states", "method": {"name": "r²SCAN, with Löwdin's projections of the states", "program": "our DFT code", "known_error": "In our tests on 61 crystals, our DFT code and VASP agreed within 0.05 eV on a centre and 1 point on a share nine times in ten, but another choice of orbitals often changes a share by 10 to 60% of itself, and typically moves a centre by 0.1 eV, or by 0.3 for an early metal's d and 0.7 for a metal's p."}, "notes": ["Our DFT code projects the states on free atoms' orbitals, made orthogonal by Löwdin's method, and our own script averages over energy, so counts and shares are approximate.", "A shell's centre is the mean energy of the middle 80% of its filled states, over all its element's atoms, and its marks are the means around their 10% and 90% points. Its count includes its share of the bonds, so a formally empty shell has one too.", "Energies are from the Fermi level, and states are counted down to −12 eV, or −17 for Y 4d. A shell may have gaps between its marks, so its centre is a mean and needn't be a level. Weight in a distant band can pull a mark far out, and the centre too.", "Densities of states are of both spins, and are converged to about 5%, except beside narrow peaks and in dips. Those at the Fermi level are averaged over about 0.1 eV, so beside a steep edge they take in its tail.", "The rest of the states lies in shells that aren't named, such as most elements' outer s, or in no orbital, as between the atoms. Most metals' empty p shells aren't projected on, so their neighbours' counts and shares take in part of that weight.", "The d shell of Y is wide enough to take in part of the neighbours' states, so its weight in the filled states and at the Fermi level can be too high."], "caution": "The crystal's structure or ground state is in some doubt; see the notes after the results.", "values": {"filled_shells": {"Y 4d": {"electrons_per_atom": 2.1, "centre_eV": -1.16, "lower_mark_eV": -3.3, "upper_mark_eV": -0.2}, "Cu 3d": {"electrons_per_atom": 9.7, "centre_eV": -3.4, "lower_mark_eV": -3.5, "upper_mark_eV": -3.3}}, "states_at_the_fermi_level_per_eV_per_atom": 1.04, "mean_states_per_eV_per_atom_in_ranges_from_the_fermi_level": {"−1.5 to 0 eV": 0.88, "−0.3 to 0 eV": 1.06, "0 to 0.3 eV": 0.7, "0 to 1.5 eV": 1.14}, "shares_at_the_fermi_level_percent": {"Y 4d": 76, "Cu 3d": 2, "the rest": 22}, "states_at_the_fermi_level_per_eV_per_atom_of_its_element": {"Y 4d": 1.06, "Cu 3d": 0.078}}, "structure": {"cell": {"a": 6.949, "b": 9.817, "c": 6.479}, "sites": [["Y", "4c", 0.0249, 0.25, 0.1397], ["Y", "8d", 0.1819, 0.0638, 0.6807], ["Cu", "4c", 0.394, 0.25, 0.9443]], "relaxed_in": "r²SCAN", "starting_structure": "a calculated one from the Alexandria database"}, "ground_state": {"method": "r²SCAN", "program": "our DFT code", "energy_above_hull_meV_per_atom": 12, "magnetic_order": "ferromagnetic"}, "notes_on_the_results": {"notes": ["Within 1.5 eV of the Fermi level the density of states, per eV and atom and averaged over about 0.1 eV, is highest (1.74) at +1.05 eV. Within 1.5 eV of the Fermi level it is lowest (0.41) at the lower end of that range.", "The remaining notes are on the crystal's structure and ground state.", "DFT often gives a metal weak moments that the real one lacks, so this one's may not be real."]}, "run_times": {"this_property": ["Our DFT code, r²SCAN single point with density of states (16 atoms, 120 k-points, 700-point k-mesh for the density of states, spin-polarised): 2.0 min on 16 vCPUs (AMD EPYC)."]}}